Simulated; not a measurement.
{"fragment": "CH3C(CH)(CH3)NH2", "formula": "C4H9N", "face": "Cu(111)", "about": "Part of a network of reactions for the thermal atomic layer deposition of Cu on itself. The slab was cut from the crystal at rev-vdW-DF2's lattice (a = 3.608 Å), and is 6.2 Å thick, with its lowest 50% of atoms held. In rev-vdW-DF2's tests of this slab with Cl, CO and an adatom, a finer k-mesh than the energies' moved an energy of adsorption by up to 0.02 eV (1.4%), a wider cell (where the site was the same) by 0.03 eV (2.2%), and more held layers by 0.04 eV (3.0%), where the percentages are of those energies' mean size.", "method": "Plane-wave PAW DFT. rev-vdW-DF2 made the structures and vibrations, from starts that learned potentials proposed, and r²SCAN+rVV10, optB88-vdW and RPBE are single points on those structures. optB88-vdW is close kin to rev-vdW-DF2, so their agreement shows little, and RPBE has no dispersion, so it binds large fragments too weakly. A star marks what is adsorbed. Each fragment is alone in its cell on a clean face, where a film that grows is crowded and rough. Energies are electronic, with no zero-point energy unless they say so. The slab is Cu64, with its lowest 32 atoms held, in a cell of 0.90 nm² by 25 Å, with a dipole correction. Its k-mesh is 2×2 shifted for structures and 4×4 shifted for energies, which are extrapolated from a Gaussian smearing of 0.2 eV. Each energy had a search for lower electronic states. rev-vdW-DF2's also tested for a magnet, and the other methods have spin only where it found one. Free molecules and solids were relaxed in rev-vdW-DF2 too, in cells and meshes of their own, and each method has one cutoff for them and the slab. Atoms count as bonded within 1.22 times the sum of their covalent radii plus 0.1 Å, and hollows of different stacking aren't told apart. Wavenumbers are with the slab held still, so by the reduced mass the stretch of a bond to one of its atoms is too low, by up to about half where that atom is much the lighter.", "search": "The learned potential PET-MAD relaxed 112 starts, which were made by docking it at random sites. It then tried 96 changes to the lowest. Another learned potential relaxed 144 more starts. DFT relaxed 3 of the proposed structures.", "known_errors": ["Against 9 binding energies of H, O and small molecules on Ru, Rh and Ir, derived from measurements, the mean absolute error was 0.33 eV (29% of the mean size) in rev-vdW-DF2, 0.49 (43%) in r²SCAN+rVV10, 0.33 (29%) in optB88-vdW and 0.29 (25%) in RPBE. In rev-vdW-DF2, all of them were too strong. RPBE's error is mostly that of NH₃ and two alkanes, which it binds too weakly or not at all. In rev-vdW-DF2, 7 differences between them of over 0.2 eV (0.61 on average) were 25% off, and 100% had the right sign. So rev-vdW-DF2 missed our pass mark (0.2 eV and 25%, with differences under 50% off and 85% right in sign). Trends between faces are barely tested. No measured case had a halogen, a precursor or a large ligand, or was on Mo or a compound.", "A random 75 early fragments were searched again, about three times as hard and from another seed. In rev-vdW-DF2 that found a state over 0.1 eV lower (3% of a mean formation energy) in 6 of them, by at most 0.8 eV. The larger ones among them had had about 50 to 65 starts on PET-MAD, where later ones have 112."], "first_starts_that_became_something_else_on_PET-MAD": {"CH3CHC(CH3)NH2*": 1, "cyclo[C(CH3)2CHNH2]*": 1}, "formation_energy_eV": {"reaction": "4 CH4(g) + NH3(g) → CH3C(CH)(CH3)NH2* + 5 H2(g)", "rev-vdW-DF2": 3.55, "r²SCAN+rVV10": 3.66, "optB88-vdW": 3.53, "RPBE": 5.4, "range": "1.87 eV, 46% of their mean size (0.13 eV without RPBE)", "signs": "agree"}, "in_rev-vdW-DF2": {"bonded": "C to 3 Cu; N to 1 Cu", "bonds_to_the_slab_Å": {"C1–Cu(s)": [1.99, 2.0, 2.33], "N12–Cu(s)": [2.08]}, "own_bonds_Å": {"C1–C3": 1.53, "C3–C4": 1.54, "C3–C8": 1.54, "C3–N12": 1.51}, "bader_charge_e": -0.35, "bader_charges_e": {"C1": -0.44, "C3": 0.33, "C4": 0.02, "C8": 0.01, "N12": -0.97}, "work_function_eV": {"clean": 5.02, "with_it": 3.88}, "d_band_centre_of_the_bonded_atoms_when_clean_eV": -2.44, "largest_move_of_a_slab_atom_Å": 0.13, "wavenumbers_cm-1": "51 71 74 195 209 243 255 302 363 390 428 513 516 562 661 744 880 906 910 979 1007 1029 1110 1169 1233 1248 1338 1360 1421 1430 1439 1449 1569 2785 2916 2930 2987 2998 3013 3020 3330 3405", "poses_and_their_eV_above_it_on_the_structures_mesh": [["C to 3 Cu; N to 1 Cu", 0.0], ["C to 3 Cu", 0.49]], "structure_Å": "C1 0.00 0.00 1.49; H2 0.90 0.47 1.96; C3 -0.84 -0.51 2.66; C4 -1.11 0.63 3.66; H5 -0.16 1.04 4.04; H6 -1.65 1.45 3.16; H7 -1.70 0.27 4.52; C8 -0.12 -1.67 3.38; H9 -0.66 -1.96 4.29; H10 0.90 -1.36 3.66; H11 -0.03 -2.53 2.71; N12 -2.16 -1.04 2.17; H13 -2.42 -1.90 2.67; H14 -2.91 -0.36 2.37; Cu(s) 0.30 -1.34 0.04; Cu(s) -1.01 0.95 0.07; Cu(s) 1.55 0.91 0.02; Cu(s) -2.32 -1.35 0.12"}, "run_times": ["a search for a fragment's poses with the learned potential PET-MAD (78 atoms): 636 s on 16 vCPUs (AMD EPYC).", "relaxations with a learned potential, and not DFT (78 atoms): 18 s on one shared H100.", "rev-vdW-DF2 relaxation of a slab, 4 runs (64 to 78 atoms): 33 to 368 s each on 16 vCPUs (AMD EPYC, Intel Xeon).", "rev-vdW-DF2 single point on a slab, with a search for lower electronic states, 3 runs (64 to 78 atoms): 22 to 593 s each on 16 vCPUs (AMD EPYC, Intel Xeon).", "r²SCAN+rVV10 single point on a slab, with a search for lower electronic states, 2 runs (64 to 78 atoms): 210 to 339 s each on 16 vCPUs (AMD EPYC).", "optB88-vdW single point on a slab, with a search for lower electronic states, 2 runs (64 to 78 atoms): 73 to 104 s each on 16 vCPUs (Intel Xeon).", "RPBE single point on a slab, with a search for lower electronic states, 2 runs (64 to 78 atoms): 50 to 179 s each on 16 vCPUs (AMD EPYC, Intel Xeon).", "rev-vdW-DF2 force constants of an adsorbate by finite differences in the DFT code, 3 runs (78 atoms): 552 to 764 s each on 16 vCPUs (AMD EPYC, Intel Xeon)."]}